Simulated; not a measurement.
{"formula": "TaV3Mo6", "space_group": "P-1", "property": "electric field gradients and quadrupole couplings", "method": {"name": "r²SCAN", "program": "dft", "known_error": "In our tests on 74 crystals, 83 quadrupole couplings of various elements lay typically 10% from the measured ones, and within 25% four times in five, though small ones can be far off."}, "notes": ["The gradients are for atoms at rest. Vzz is the tensor's principal value of largest size. A coupling is the size of eQVzz/h, for the isotope's tabulated quadrupole moment Q (Stone, IAEA, INDC(NDS)-0833, 2021). A site's number counts its element's sites in the structure's order.", "Spin–orbit coupling is left out, which can move the gradients at and beside Ta. In our tests it moved some heavy elements' by next to nothing, and Bi's in Bi₂Se₃ by over half."], "caution": "Some of these results are doubtful; see the notes after them.", "values": {"sites": {"Ta": {"Vzz_1e21_V_per_m2": 5.27, "asymmetry": 0.27, "isotope": "181Ta", "quadrupole_coupling_size_MHz": 404, "highest_NQR_line_MHz": 85.8}, "V1": {"Vzz_1e21_V_per_m2": 0.36, "asymmetry": 0.96, "Vzz_axis": "towards a neighbouring V", "isotope": "51V", "quadrupole_coupling_size_MHz": 0.45, "highest_NQR_line_MHz": 0.087}, "V2": {"Vzz_1e21_V_per_m2": 0.39, "asymmetry": 0.79, "Vzz_axis": "towards a neighbouring V", "isotope": "51V", "quadrupole_coupling_size_MHz": 0.495, "highest_NQR_line_MHz": 0.099}, "V3": {"Vzz_1e21_V_per_m2": 0.53, "asymmetry": 0.9, "Vzz_axis": "at 73° to its shortest bond (to Mo)", "isotope": "51V", "quadrupole_coupling_size_MHz": 0.662, "highest_NQR_line_MHz": 0.13}, "Mo1": {"Vzz_1e21_V_per_m2": -1.13, "asymmetry": 0.46, "isotope": "95Mo", "quadrupole_coupling_size_MHz": 0.603, "highest_NQR_line_MHz": 0.174}, "Mo2": {"Vzz_1e21_V_per_m2": -0.97, "asymmetry": 0.99, "isotope": "95Mo", "quadrupole_coupling_size_MHz": 0.516, "highest_NQR_line_MHz": 0.137}, "Mo3": {"Vzz_1e21_V_per_m2": 2.52, "asymmetry": 0.7, "isotope": "95Mo", "quadrupole_coupling_size_MHz": 1.34, "highest_NQR_line_MHz": 0.373}, "Mo4": {"Vzz_1e21_V_per_m2": -1.88, "asymmetry": 0.99, "isotope": "95Mo", "quadrupole_coupling_size_MHz": 0.999, "highest_NQR_line_MHz": 0.265}, "Mo5": {"Vzz_1e21_V_per_m2": -1.04, "asymmetry": 0.58, "isotope": "95Mo", "quadrupole_coupling_size_MHz": 0.551, "highest_NQR_line_MHz": 0.156}, "Mo6": {"Vzz_1e21_V_per_m2": -1.23, "asymmetry": 0.73, "isotope": "95Mo", "quadrupole_coupling_size_MHz": 0.654, "highest_NQR_line_MHz": 0.181}}}, "structure": {"cell": {"a": 2.737, "b": 8.755, "c": 12.648, "alpha": 89.62, "beta": 85.76, "gamma": 89.74}, "sites": [["Ta", "2i", 0.1494, 0.1312, 0.0528], ["V", "2i", 0.2533, 0.3756, 0.7477], ["V", "2i", 0.3475, 0.1245, 0.4504], ["V", "2i", 0.445, 0.383, 0.1534], ["Mo", "2i", 0.0445, 0.3783, 0.3499], ["Mo", "2i", 0.0485, 0.8761, 0.3547], ["Mo", "2i", 0.1514, 0.6195, 0.0535], ["Mo", "2i", 0.2565, 0.8702, 0.7445], ["Mo", "2i", 0.346, 0.6276, 0.4503], ["Mo", "2i", 0.4447, 0.8707, 0.1557]], "relaxed_in": "r²SCAN", "starting_structure": "a calculated one from the Alexandria database"}, "ground_state": {"method": "r²SCAN", "program": "dft", "energy_above_hull_meV_per_atom": 58, "magnetic_order": "none"}, "notes_on_the_results": {"notes": ["At V1, a coarser mesh of k-points changes the gradient by 11%.", "At V2, a coarser mesh of k-points changes the gradient by 10%.", "At V3, a coarser mesh of k-points changes the gradient by 11%.", "By Löwdin's projections, V1's d orbitals hold 3.89 electrons, and dxy + dx²−y² − (dxz + dyz)/2 − dz² is +0.02, with z along the axis of Vzz; V2's d orbitals hold 3.89 electrons, and dxy + dx²−y² − (dxz + dyz)/2 − dz² is +0.02, with z along the axis of Vzz; V3's d orbitals hold 3.91 electrons, and dxy + dx²−y² − (dxz + dyz)/2 − dz² is 0.00, with z along the axis of Vzz. These counts move charge from anions to cations, so they compare only between sites with like neighbours, and to about 0.03 electron. A positive imbalance makes Vzz more positive, but uneven p orbitals, which aren't counted, often outweigh it.", "At Ta, Mo1, Mo2, Mo3, Mo4, Mo5 and Mo6, a coarser mesh of k-points may change the gradient by up to a quarter, or by 0.04 × 10²¹ V/m² where it is small.", "Where the asymmetry is near 1, Vzz's sign and axis say little."]}, "run_times": {"this_property": ["r²SCAN single point with electric field gradients, 2 runs (20 atoms): 62 s (288 k-points) and 2.0 min (608 k-points) on 16 vCPUs (Intel Xeon).", "r²SCAN single point (20 atoms, 288 k-points): 63 s on 16 vCPUs (Intel Xeon).", "Together these used 65 vCPU-minutes."]}}